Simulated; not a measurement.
{"series": "A free film of polar orthorhombic (Pca2₁) ZrO2 with (110) faces, 8 layers of cations thick, at its crystal's own lattice, with n × (O replaced by NH) on each face of the cell", "what_changes": "the number n", "about": "These values are gathered from the members' own records, and the series may have further members that aren't given here. A pair of members is compared in the methods that have both. The methods disagree on it if two put it in opposite orders, each by more than any stated margin, and it's otherwise too close to tell if one is within that margin. Signs are counted likewise. A percentage is null where the mean size is within the margin. Agreement between methods doesn't show that they're right.", "quantities": [{"quantity": "the mean surface energy of its two faces, against free NH3 and H2O at 0 K, in J/m²", "methods_and_checks": ["Single points, in VASP unless another code is named, on r²SCAN+rVV10 structures that the learned potential PET-MAD searched, at 0 K with static nuclei. One-shot HSE06 is HSE06's energy and levels on r²SCAN+rVV10's orbitals, without self-consistency. It hasn't been checked against measurements. A search with twice the effort, from another seed, found a lower form, by over 0.02 J/m², in 3 of 34 films with an ending or moved ions that keep their phase. The largest gain was 0.09 J/m², or 8% of their mean surface energy. The records give the forms so found, but a film with no such start may have missed as much."], "members": [{"member": "n = 1", "r²SCAN+rVV10": 2.388, "r²SCAN": 2.172, "PBEsol": 1.996, "LDA": 2.183, "one-shot HSE06": 2.011, "HSE06": 2.01}, {"member": "n = 3", "r²SCAN+rVV10": 3.17, "r²SCAN": 2.968, "PBEsol": 2.721, "LDA": 2.961, "one-shot HSE06": 2.746, "HSE06": 2.745}], "agreement": {"margin": 0.02, "all methods": {"on_each_member's_sign": {"agree": 2, "disagree": 0}, "on_each_pair's_order": {"agree": 1, "disagree": 0}}, "r²SCAN against r²SCAN+rVV10": {"on_each_member's_sign": {"agree": 2, "disagree": 0}, "on_each_pair's_order": {"agree": 1, "disagree": 0}, "mean_difference": -0.209, "mean_absolute_difference_as_percent_of_the_mean_size": 7.5, "mean_absolute_difference_in_changes_between_members_as_percent_of_their_mean_size": 1.8}, "PBEsol against r²SCAN+rVV10": {"on_each_member's_sign": {"agree": 2, "disagree": 0}, "on_each_pair's_order": {"agree": 1, "disagree": 0}, "mean_difference": -0.42, "mean_absolute_difference_as_percent_of_the_mean_size": 15.1, "mean_absolute_difference_in_changes_between_members_as_percent_of_their_mean_size": 7.3}, "LDA against r²SCAN+rVV10": {"on_each_member's_sign": {"agree": 2, "disagree": 0}, "on_each_pair's_order": {"agree": 1, "disagree": 0}, "mean_difference": -0.207, "mean_absolute_difference_as_percent_of_the_mean_size": 7.4, "mean_absolute_difference_in_changes_between_members_as_percent_of_their_mean_size": 0.5}, "one-shot HSE06 against r²SCAN+rVV10": {"on_each_member's_sign": {"agree": 2, "disagree": 0}, "on_each_pair's_order": {"agree": 1, "disagree": 0}, "mean_difference": -0.4, "mean_absolute_difference_as_percent_of_the_mean_size": 14.4, "mean_absolute_difference_in_changes_between_members_as_percent_of_their_mean_size": 6.0}, "HSE06 against r²SCAN+rVV10": {"on_each_member's_sign": {"agree": 2, "disagree": 0}, "on_each_pair's_order": {"agree": 1, "disagree": 0}, "mean_difference": -0.401, "mean_absolute_difference_as_percent_of_the_mean_size": 14.4, "mean_absolute_difference_in_changes_between_members_as_percent_of_their_mean_size": 6.0}}}, {"quantity": "the film's energy over the compound's usual crystal, against free NH3 and H2O at 0 K, in meV per cation", "methods_and_checks": ["Single points, in VASP unless another code is named, on r²SCAN+rVV10 structures that the learned potential PET-MAD searched, at 0 K with static nuclei. One-shot HSE06 is HSE06's energy and levels on r²SCAN+rVV10's orbitals, without self-consistency. It hasn't been checked against measurements. A search with twice the effort, from another seed, found a lower form, by over 0.02 J/m², in 3 of 34 films with an ending or moved ions that keep their phase. The largest gain was 0.09 J/m², or 8% of their mean surface energy. The records give the forms so found, but a film with no such start may have missed as much."], "members": [{"member": "n = 1", "r²SCAN+rVV10": 727.2, "r²SCAN": 679.6, "PBEsol": 631.0, "LDA": 673.0, "one-shot HSE06": 645.6, "HSE06": 645.6}, {"member": "n = 3", "r²SCAN+rVV10": 953.9, "r²SCAN": 910.7, "PBEsol": 841.4, "LDA": 898.8, "one-shot HSE06": 858.6, "HSE06": 858.7}], "agreement": {"margin": 3.0, "all methods": {"on_each_member's_sign": {"agree": 2, "disagree": 0}, "on_each_pair's_order": {"agree": 1, "disagree": 0}}, "r²SCAN against r²SCAN+rVV10": {"on_each_member's_sign": {"agree": 2, "disagree": 0}, "on_each_pair's_order": {"agree": 1, "disagree": 0}, "mean_difference": -45.4, "mean_absolute_difference_as_percent_of_the_mean_size": 5.4, "mean_absolute_difference_in_changes_between_members_as_percent_of_their_mean_size": 1.9}, "PBEsol against r²SCAN+rVV10": {"on_each_member's_sign": {"agree": 2, "disagree": 0}, "on_each_pair's_order": {"agree": 1, "disagree": 0}, "mean_difference": -104.0, "mean_absolute_difference_as_percent_of_the_mean_size": 12.4, "mean_absolute_difference_in_changes_between_members_as_percent_of_their_mean_size": 7.2}, "LDA against r²SCAN+rVV10": {"on_each_member's_sign": {"agree": 2, "disagree": 0}, "on_each_pair's_order": {"agree": 1, "disagree": 0}, "mean_difference": -54.7, "mean_absolute_difference_as_percent_of_the_mean_size": 6.5, "mean_absolute_difference_in_changes_between_members_as_percent_of_their_mean_size": 0.4}, "one-shot HSE06 against r²SCAN+rVV10": {"on_each_member's_sign": {"agree": 2, "disagree": 0}, "on_each_pair's_order": {"agree": 1, "disagree": 0}, "mean_difference": -88.4, "mean_absolute_difference_as_percent_of_the_mean_size": 10.5, "mean_absolute_difference_in_changes_between_members_as_percent_of_their_mean_size": 6.0}, "HSE06 against r²SCAN+rVV10": {"on_each_member's_sign": {"agree": 2, "disagree": 0}, "on_each_pair's_order": {"agree": 1, "disagree": 0}, "mean_difference": -88.4, "mean_absolute_difference_as_percent_of_the_mean_size": 10.5, "mean_absolute_difference_in_changes_between_members_as_percent_of_their_mean_size": 6.0}}}, {"quantity": "the film's gap, in eV", "methods_and_checks": ["Single points, in VASP unless another code is named, on r²SCAN+rVV10 structures that the learned potential PET-MAD searched, at 0 K with static nuclei. One-shot HSE06 is HSE06's energy and levels on r²SCAN+rVV10's orbitals, without self-consistency. The crystals' ionisation energies in HSE06, one-shot or self-consistent, against 9 from photoemission on oxides and GaN: 7% off on average (our mark is 10%), and 3 are too large in size; the changes between them are 71% off (mark 50%), and 24 of 27 go the right way. This missed our marks. A search with twice the effort, from another seed, found a lower form, by over 0.02 J/m², in 3 of 34 films with an ending or moved ions that keep their phase. The largest gain was 0.09 J/m², or 8% of their mean surface energy. The records give the forms so found, but a film with no such start may have missed as much. With hydrogen on the faces, the levels depend on which of several nearly tied arrangements is lowest. In 33 of our first 94 watered films with several forms, those within 0.1 eV of each other differed by over 0.5 eV in the vacuum's step, and by up to 1.9 eV, or 30% of an ionisation energy. One-shot gaps are wider than self-consistent ones by 10% in TiO2, 32% in CeO2, and within 5% of them in our other compounds that had both."], "members": [{"member": "n = 1", "r²SCAN+rVV10": 3.79, "one-shot HSE06": 4.83, "HSE06": 4.76}, {"member": "n = 3", "r²SCAN+rVV10": 3.59, "one-shot HSE06": 4.45, "HSE06": 4.26}], "agreement": {"margin": 0.05, "all methods": {"on_each_member's_sign": {"agree": 2, "disagree": 0}, "on_each_pair's_order": {"agree": 1, "disagree": 0}}, "one-shot HSE06 against r²SCAN+rVV10": {"on_each_member's_sign": {"agree": 2, "disagree": 0}, "on_each_pair's_order": {"agree": 1, "disagree": 0}, "mean_difference": 0.95, "mean_absolute_difference_as_percent_of_the_mean_size": 25.7, "mean_absolute_difference_in_changes_between_members_as_percent_of_their_mean_size": 90.0}, "HSE06 against r²SCAN+rVV10": {"on_each_member's_sign": {"agree": 2, "disagree": 0}, "on_each_pair's_order": {"agree": 1, "disagree": 0}, "mean_difference": 0.82, "mean_absolute_difference_as_percent_of_the_mean_size": 22.2, "mean_absolute_difference_in_changes_between_members_as_percent_of_their_mean_size": 150.0}}}, {"quantity": "the crystal's ionisation energy through the film's faces, as their mean, in eV", "methods_and_checks": ["Single points, in VASP unless another code is named, on r²SCAN+rVV10 structures that the learned potential PET-MAD searched, at 0 K with static nuclei. One-shot HSE06 is HSE06's energy and levels on r²SCAN+rVV10's orbitals, without self-consistency. The crystals' ionisation energies in HSE06, one-shot or self-consistent, against 9 from photoemission on oxides and GaN: 7% off on average (our mark is 10%), and 3 are too large in size; the changes between them are 71% off (mark 50%), and 24 of 27 go the right way. This missed our marks. A search with twice the effort, from another seed, found a lower form, by over 0.02 J/m², in 3 of 34 films with an ending or moved ions that keep their phase. The largest gain was 0.09 J/m², or 8% of their mean surface energy. The records give the forms so found, but a film with no such start may have missed as much. With hydrogen on the faces, the levels depend on which of several nearly tied arrangements is lowest. In 33 of our first 94 watered films with several forms, those within 0.1 eV of each other differed by over 0.5 eV in the vacuum's step, and by up to 1.9 eV, or 30% of an ionisation energy. One-shot gaps are wider than self-consistent ones by 10% in TiO2, 32% in CeO2, and within 5% of them in our other compounds that had both."], "members": [{"member": "n = 1", "r²SCAN+rVV10": 6.02, "one-shot HSE06": 6.77, "HSE06": 6.69}, {"member": "n = 3", "r²SCAN+rVV10": 5.41, "one-shot HSE06": 6.16, "HSE06": 6.04}], "agreement": {"margin": 0.05, "all methods": {"on_each_member's_sign": {"agree": 2, "disagree": 0}, "on_each_pair's_order": {"agree": 1, "disagree": 0}}, "one-shot HSE06 against r²SCAN+rVV10": {"on_each_member's_sign": {"agree": 2, "disagree": 0}, "on_each_pair's_order": {"agree": 1, "disagree": 0}, "mean_difference": 0.75, "mean_absolute_difference_as_percent_of_the_mean_size": 13.1, "mean_absolute_difference_in_changes_between_members_as_percent_of_their_mean_size": 0.0}, "HSE06 against r²SCAN+rVV10": {"on_each_member's_sign": {"agree": 2, "disagree": 0}, "on_each_pair's_order": {"agree": 1, "disagree": 0}, "mean_difference": 0.65, "mean_absolute_difference_as_percent_of_the_mean_size": 11.4, "mean_absolute_difference_in_changes_between_members_as_percent_of_their_mean_size": 6.6}}}, {"quantity": "the energy of the change from the bare film, against free NH3 and H2O at 0 K, in eV for each (O replaced by NH)", "methods_and_checks": ["Single points, in VASP unless another code is named, on r²SCAN+rVV10 structures that the learned potential PET-MAD searched, at 0 K with static nuclei. One-shot HSE06 is HSE06's energy and levels on r²SCAN+rVV10's orbitals, without self-consistency. It hasn't been checked against measurements. A search with twice the effort, from another seed, found a lower form, by over 0.02 J/m², in 3 of 34 films with an ending or moved ions that keep their phase. The largest gain was 0.09 J/m², or 8% of their mean surface energy. The records give the forms so found, but a film with no such start may have missed as much."], "members": [{"member": "n = 1", "r²SCAN+rVV10": 1.167, "r²SCAN": 1.201, "PBEsol": 1.089, "LDA": 1.068, "one-shot HSE06": 1.113, "HSE06": 1.115}, {"member": "n = 3", "r²SCAN+rVV10": 0.993, "r²SCAN": 1.016, "PBEsol": 0.924, "LDA": 0.958, "one-shot HSE06": 0.939, "HSE06": 0.94}], "agreement": {"margin": 0.03, "all methods": {"on_each_member's_sign": {"agree": 2, "disagree": 0}, "on_each_pair's_order": {"agree": 1, "disagree": 0}}, "r²SCAN against r²SCAN+rVV10": {"on_each_member's_sign": {"agree": 2, "disagree": 0}, "on_each_pair's_order": {"agree": 1, "disagree": 0}, "mean_difference": 0.0285, "mean_absolute_difference_as_percent_of_the_mean_size": 2.6, "mean_absolute_difference_in_changes_between_members_as_percent_of_their_mean_size": 6.3}, "PBEsol against r²SCAN+rVV10": {"on_each_member's_sign": {"agree": 2, "disagree": 0}, "on_each_pair's_order": {"agree": 1, "disagree": 0}, "mean_difference": -0.0735, "mean_absolute_difference_as_percent_of_the_mean_size": 6.8, "mean_absolute_difference_in_changes_between_members_as_percent_of_their_mean_size": 5.2}, "LDA against r²SCAN+rVV10": {"on_each_member's_sign": {"agree": 2, "disagree": 0}, "on_each_pair's_order": {"agree": 1, "disagree": 0}, "mean_difference": -0.067, "mean_absolute_difference_as_percent_of_the_mean_size": 6.2, "mean_absolute_difference_in_changes_between_members_as_percent_of_their_mean_size": 36.8}, "one-shot HSE06 against r²SCAN+rVV10": {"on_each_member's_sign": {"agree": 2, "disagree": 0}, "on_each_pair's_order": {"agree": 1, "disagree": 0}, "mean_difference": -0.054, "mean_absolute_difference_as_percent_of_the_mean_size": 5.0, "mean_absolute_difference_in_changes_between_members_as_percent_of_their_mean_size": 0.0}, "HSE06 against r²SCAN+rVV10": {"on_each_member's_sign": {"agree": 2, "disagree": 0}, "on_each_pair's_order": {"agree": 1, "disagree": 0}, "mean_difference": -0.0525, "mean_absolute_difference_as_percent_of_the_mean_size": 4.9, "mean_absolute_difference_in_changes_between_members_as_percent_of_their_mean_size": 0.6}}}, {"quantity": "the mean surface stress, in N/m", "methods_and_checks": ["Single points, in VASP unless another code is named, on r²SCAN+rVV10 structures that the learned potential PET-MAD searched, at 0 K with static nuclei. One-shot HSE06 is HSE06's energy and levels on r²SCAN+rVV10's orbitals, without self-consistency. It hasn't been checked against measurements. A search with twice the effort, from another seed, found a lower form, by over 0.02 J/m², in 3 of 34 films with an ending or moved ions that keep their phase. The largest gain was 0.09 J/m², or 8% of their mean surface energy. The records give the forms so found, but a film with no such start may have missed as much."], "members": [{"member": "n = 1", "r²SCAN+rVV10": -1.13}, {"member": "n = 3", "r²SCAN+rVV10": 1.29}]}, {"quantity": "the polar shift in the film's middle, as a percentage of the crystal's", "methods_and_checks": ["Single points, in VASP unless another code is named, on r²SCAN+rVV10 structures that the learned potential PET-MAD searched, at 0 K with static nuclei. One-shot HSE06 is HSE06's energy and levels on r²SCAN+rVV10's orbitals, without self-consistency. It hasn't been checked against measurements. A search with twice the effort, from another seed, found a lower form, by over 0.02 J/m², in 3 of 34 films with an ending or moved ions that keep their phase. The largest gain was 0.09 J/m², or 8% of their mean surface energy. The records give the forms so found, but a film with no such start may have missed as much. With hydrogen on the faces, the levels depend on which of several nearly tied arrangements is lowest. In 33 of our first 94 watered films with several forms, those within 0.1 eV of each other differed by over 0.5 eV in the vacuum's step, and by up to 1.9 eV, or 30% of an ionisation energy."], "members": [{"member": "n = 1", "r²SCAN+rVV10": 98.0}, {"member": "n = 3", "r²SCAN+rVV10": 76.0}]}]}